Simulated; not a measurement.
{"formula": "CAs2O5", "space_group": "P1", "property": "spin–orbit splittings at the band edges", "method": {"name": "r²SCAN with spin–orbit coupling", "program": "dft", "known_error": "In our tests on 11 semiconductors with no atom heavier than tellurium, r²SCAN's split-off energies were typically 5% under the measured ones (in Carrier and Wei, arXiv:cond-mat/0403409), while its gaps are usually too narrow, and its spin splittings have had only one test against measurement (Sakano et al., arXiv:1205.3005)."}, "notes": ["The bands, and so the gap, were made self-consistent with spin–orbit coupling, with no atom moved.", "Coordinates of k are in the reciprocal axes of the conventional cell.", "The remaining notes are on the crystal's structure and ground state.", "The gap in r²SCAN+rVV10 is typically 20 to 30% too narrow, by our tests."], "caution": "The crystal's structure or ground state is in some doubt; see the notes after the results.", "values": {"r²SCAN_gap_without_the_coupling_eV": 4.45, "r²SCAN_gap_with_the_coupling_eV": 4.42, "valence_top_at": "near k = (0.42, −0.54, 0.29)", "conduction_bottom_at": "near k = (−0.29, 0.42, 0.5)", "valence_spin_splitting_meV": 4, "conduction_spin_splitting_meV": 36}, "structure": {"cell": {"a": 4.555, "b": 4.905, "c": 5.516, "alpha": 93.15, "beta": 98.22, "gamma": 112.85}, "sites": [["C", "1a", 0, 0, 0], ["As", "1a", 0.0917, 0.5848, 0.6876], ["As", "1a", 0.4907, 0.0716, 0.3781], ["O", "1a", 0.0308, 0.7403, 0.9819], ["O", "1a", 0.2173, 0.2023, 0.1733], ["O", "1a", 0.1822, 0.9291, 0.5587], ["O", "1a", 0.6793, 0.4418, 0.5317], ["O", "1a", 0.7879, 0.0506, 0.8745]], "relaxed_in": "r²SCAN+rVV10", "starting_structure": "a calculated one from the Alexandria database"}, "ground_state": {"method": "r²SCAN+rVV10", "program": "dft", "energy_above_hull_meV_per_atom": 57, "magnetic_order": "none"}, "notes_on_the_results": {"notes": ["Without the coupling, neither edge is a threefold level that lies clear of the other bands, so no split-off energy is given.", "Spins at the valence edge: the band's two branches lie 3.9 meV apart. The edge is a valley away from the k-points at which time reversal makes them meet, so it has no linear coefficient.", "Spins at the conduction edge: the band's two branches lie 36 meV apart, with their spins roughly along [1 −3 3]. The edge is a valley away from the k-points at which time reversal makes them meet, so it has no linear coefficient. Of such points the band comes nearest to the edge at the zone-boundary point k = (−0.5, 0.5, 0.5), 88 meV higher, near which its branches part by 2αk, with α of 0.10 eV Å roughly across [2 3 1] and next to nothing along it.", "The remaining notes are on the crystal's structure and ground state.", "The crystal's relaxation moved far from the starting structure."]}, "run_times": {"this_property": ["r²SCAN single point (8 atoms, 100 k-points): 9 s on 4 vCPUs (AMD EPYC).", "r²SCAN single point (8 atoms, 378 k-points): 8 s on 16 vCPUs (AMD EPYC).", "r²SCAN single point with band energies (8 atoms, 100 k-points, bands at 276 k-points): 7 s on 16 vCPUs (AMD EPYC).", "r²SCAN single point with band energies, 2 runs (8 atoms, 100 k-points): 9 s (bands at 15 k-points) and 13 s (bands at 74 k-points) on 4 vCPUs (AMD EPYC).", "r²SCAN+SOC single point with band energies (8 atoms, 100 k-points, with a search for the band edges over many further k-points): 16 s on 16 vCPUs (AMD EPYC).", "Together these used 10 vCPU-minutes."]}}